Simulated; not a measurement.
{"material": "HfO2 with Y on 12.5% of the cation sites, Ge on 6.25% of the cation sites and compensating vacancies on 3.12% of the O sites, stress-free", "wanted": "its permittivity, stiffness and piezoelectric constants", "series": ["Fluorite oxides with 4 Y on cation sites, 2 Ge on cation sites and 2 anion vacancies, in a cell of 32 formula units, stress-free: the host changes", "HfO2 with 4 X on cation sites, 2 Ge on cation sites and 2 anion vacancies, in a cell of 32 formula units, stress-free: the element X changes", "HfO2 with 4 Y on cation sites, 2 X on cation sites and 2 anion vacancies, in a cell of 32 formula units, stress-free: the element X changes", "HfO2 with 2n Y on cation sites, n Ge on cation sites and n anion vacancies, in a cell of 32 formula units, stress-free: the number n changes"], "method": "Plane-wave PAW DFT in our DFT code, at 0 K, in a neutral periodic cell of 32 formula units, Hf26Y4Ge2O62, with a smooth cutoff centred at 570 eV (510 in HSE06). Structures were searched with the learned potential PET-MAD, and relaxed on the forces of r²SCAN+rVV10. The cations are in one fixed quasi-random arrangement. Vacancies and guest anions are on the lowest sites that a search of each stress-free phase found. The search for the tetragonal phase leans against forms in which Hf and Zr lose their eighth bond, so such a form can lie lower. The cell's edges are relaxed and its angles held, but for the monoclinic one. Values in r²SCAN, PBEsol, LDA and HSE06 are each relaxed again in that functional, on its own lattice. Gaps are between the last filled and the first empty level on four k-points that include Γ, after a search for lower electronic states. Optical permittivities and Born charges are by perturbation theory, on k-points that our DFT code refines. The ions' harmonic response, the stiffness and the Berry phases are by finite differences on the k-point (¼, ¼, ¼), and in HSE06 on those four points.", "definitions": "Permittivities are relative and at fixed strain, stiffnesses are at fixed field, and piezoelectric constants are the proper ones. All are those of one domain, with no part from moving walls, hopping defects or a change of phase. Axes 1, 2 and 3 are x, y and z, which lie along or near each cell's a, b and c. In the polar phase a is the long axis, and c points along the polarisation as counted from the fluorite structure. The tetragonal phase has a cell like the fluorite's, and its fourfold axis is that of its largest shift, which is usually a. d33f is along c, with the plane across it clamped. A mean is a third of the trace. The effective polar frequency is that at which one vibration with all the Born charges' strength would give the ions' part of the permittivity. The shifts are means along axis 3, for a field or a strain along it, and linearity is tested only there. Coordinations are Hoppe's effective ones.", "known_errors": ["Mean errors of r²SCAN+rVV10 against measurements at room temperature, with marks that were set beforehand: monoclinic and polar fluorites' static permittivity, 17% on 4 values (mark 25%); bulk yttria-stabilised zirconia's static permittivity, 21% on 4 values (mark 20%) and 44% on 1 change with doping, which misses; doped tetragonal and cubic films' static permittivity, 41% on 6 values (mark 25%), which misses; yttria-stabilised zirconia's optical permittivity, 9% on 1 value (mark 10%).", "For HfO2 and its alloys alone, the sizes were off by these amounts: static permittivity −31 to +145% (8 values).", "For ZrO2 and its alloys alone, the sizes were off by these amounts: static permittivity −11 to +27% (6 values); optical permittivity +9% (1 value).", "Laboratories differ by up to about half on these permittivities. Stiffnesses, piezoelectric constants, strained films and uncompensated vacancies weren't checked against measurements.", "Against denser k-meshes, in one or two doped cells, the semilocal permittivities, stiffnesses and e33 moved by 0.2% at most, and the shears' e by under 2%, but the one k-point splits tetragonal HfO2's two equal principal values by up to 6%.", "In 16 polar cells VASP, along our DFT code's patterns of shifts, differed on average by 2.9% in the ions' part of ε33, 3.7% in e33 and 0.6% in C33.", "In 3 doped hafnias, the standard deviation between two or three quasi-random arrangements was 0 to 2% in the monoclinic phase's mean static permittivity, 1 to 5% in the polar one's, 18 to 39% in the tetragonal one's and 7 to 43% in e33.", "In 5 doped zirconias, the standard deviation between two or three quasi-random arrangements was 0 to 1% in the monoclinic phase's mean static permittivity, 1 to 10% in the polar one's, 2 to 7% in the tetragonal one's and 3 to 32% in e33."], "doubts": ["Some of these results are doubtful; see the notes after them."], "phases": {"polar orthorhombic (Pca2₁)": {"mean_static_permittivity": {"r²SCAN+rVV10": 22.4, "r²SCAN": 23.0, "PBEsol": 24.1, "LDA": 24.2, "HSE06": 22.4}, "static_permittivity_11_22_33": {"r²SCAN+rVV10": [19.0, 22.6, 25.7], "r²SCAN": [19.4, 23.6, 25.9], "PBEsol": [20.4, 24.6, 27.5], "LDA": [19.8, 23.7, 29.1], "HSE06": [18.8, 22.7, 25.6]}, "mean_optical_permittivity": {"r²SCAN+rVV10": 4.54, "r²SCAN": 4.52, "PBEsol": 4.94, "LDA": 4.96, "HSE06": 4.24}, "e33_C_per_m2": {"r²SCAN+rVV10": -1.02, "r²SCAN": -0.9, "PBEsol": -1.14, "LDA": -1.62, "HSE06": -0.9}, "e31_C_per_m2": {"r²SCAN+rVV10": -0.85, "r²SCAN": -1.14, "PBEsol": -0.91, "LDA": -0.73, "HSE06": -1.23}, "e32_C_per_m2": {"r²SCAN+rVV10": -0.96, "r²SCAN": -0.97, "PBEsol": -0.96, "LDA": -0.99, "HSE06": -0.95}, "e15_C_per_m2": {"r²SCAN+rVV10": 0.09, "r²SCAN": 0.04, "PBEsol": 0.1, "LDA": 0.1, "HSE06": 0.02}, "e24_C_per_m2": {"r²SCAN+rVV10": 0.68, "r²SCAN": 0.69, "PBEsol": 0.72, "LDA": 0.65, "HSE06": 0.63}, "d33_pm_per_V": {"r²SCAN+rVV10": -2.2, "r²SCAN": -1.5, "PBEsol": -2.9, "LDA": -5.7, "HSE06": -1.5}, "d31_pm_per_V": {"r²SCAN+rVV10": -1.2, "r²SCAN": -2.5, "PBEsol": -1.3, "LDA": -0.2, "HSE06": -3.1}, "d32_pm_per_V": {"r²SCAN+rVV10": -1.5, "r²SCAN": -1.3, "PBEsol": -1.3, "LDA": -1.0, "HSE06": -1.1}, "d15_pm_per_V": {"r²SCAN+rVV10": 1.6, "r²SCAN": 0.8, "PBEsol": 1.9, "LDA": 1.4, "HSE06": 0.4}, "d24_pm_per_V": {"r²SCAN+rVV10": 10.9, "r²SCAN": 11.3, "PBEsol": 13.0, "LDA": 10.9, "HSE06": 10.2}, "d33f_pm_per_V": {"r²SCAN+rVV10": -2.97, "r²SCAN": -2.6, "PBEsol": -3.76, "LDA": -6.07, "HSE06": -2.57}, "C11_C22_C33_GPa": {"r²SCAN+rVV10": [342, 377, 366], "r²SCAN": [318, 370, 365], "PBEsol": [322, 359, 345], "LDA": [354, 383, 352], "HSE06": [307, 373, 367]}, "C23_C13_C12_GPa": {"r²SCAN+rVV10": [121, 103, 130], "r²SCAN": [118, 95, 119], "PBEsol": [116, 96, 124], "LDA": [125, 104, 141], "HSE06": [116, 88, 113]}, "C44_C55_C66_GPa": {"r²SCAN+rVV10": [63, 68, 100], "r²SCAN": [62, 64, 96], "PBEsol": [55, 63, 93], "LDA": [55, 67, 101], "HSE06": [64, 63, 95]}, "Hill_bulk_and_shear_moduli_GPa": {"r²SCAN+rVV10": [198, 91], "r²SCAN": [190, 88], "PBEsol": [187, 83], "LDA": [200, 86], "HSE06": [185, 89]}, "gap_eV": {"r²SCAN+rVV10": 4.25, "r²SCAN": 4.31, "PBEsol": 3.67, "LDA": 3.69, "HSE06": 5.44}, "lattice_constants_A": {"r²SCAN+rVV10": [5.23, 5.064, 5.093], "r²SCAN": [5.248, 5.076, 5.109], "PBEsol": [5.226, 5.063, 5.091], "LDA": [5.175, 5.022, 5.044], "HSE06": [5.247, 5.078, 5.11]}, "what_explains_them_in_r²SCAN+rVV10": {"volume_per_cation_site_A3": 33.72, "density_g_per_cm3": 9.439, "by_element": {"Y": {"coordination": 6.8, "bond_A": 2.28, "bader_charge_e": 2.26, "mean_born_charge_e": 3.98, "shift_against_O_pm_per_MV_per_cm": 1.23, "shift_against_O_pm_per_percent_of_strain": -1.74}, "Hf": {"coordination": 6.4, "bond_A": 2.122, "bader_charge_e": 2.72, "mean_born_charge_e": 5.13, "shift_against_O_pm_per_MV_per_cm": 0.92, "shift_against_O_pm_per_percent_of_strain": -0.58}, "Ge": {"coordination": 4.4, "bond_A": 1.826, "bader_charge_e": 2.48, "mean_born_charge_e": 3.91, "shift_against_O_pm_per_MV_per_cm": 0.72, "shift_against_O_pm_per_percent_of_strain": -1.87}, "O": {"coordination": 3.1, "bond_A": 2.099, "bader_charge_e": -1.37, "mean_born_charge_e": -2.54}}, "largest_shear_stress_that_the_held_shape_leaves_GPa": 1.8, "anions'_mean_polar_shift_A": 0.241, "vacancies'_and_guest_anions'_sites": [{"what": "anion vacancy", "bonded_sites": ["Ge", "Hf", "Hf"], "nearest_dopant_A": 2.2, "nearest_vacancy_A": 3.0}, {"what": "anion vacancy", "bonded_sites": ["Ge", "Ge", "Hf"], "nearest_dopant_A": 2.0, "nearest_vacancy_A": 3.0}], "effective_polar_frequency_per_cm": 285, "ions'_part_of_the_permittivity_33": {"linear": 21.2, "between fields of ±1 MV/cm": 21.3}, "with_the_ions_clamped": {"e33_C_per_m2": 0.49, "C33_GPa": 438}, "ions'_part_of_e33_C_per_m2": {"linear": -1.51, "between strains of ±0.5%": -1.52}}}, "tetragonal (P4₂/nmc)": {"mean_static_permittivity": {"r²SCAN+rVV10": 30.4, "r²SCAN": 31.7, "PBEsol": 33.0, "LDA": 31.6, "HSE06": 29.9}, "static_permittivity's_principal_values": {"r²SCAN+rVV10": [26.2, 32.2, 32.7], "r²SCAN": [26.7, 31.6, 36.7], "PBEsol": [27.9, 34.5, 36.7], "LDA": [26.5, 32.9, 35.4], "HSE06": [25.0, 31.9, 32.7]}, "mean_optical_permittivity": {"r²SCAN+rVV10": 4.58, "r²SCAN": 4.56, "PBEsol": 4.98, "LDA": 5.0, "HSE06": 4.29}, "Hill_bulk_and_shear_moduli_GPa": {"r²SCAN+rVV10": [194, 45]}, "gap_eV": {"r²SCAN+rVV10": 4.85, "r²SCAN": 4.86, "PBEsol": 4.3, "LDA": 4.31, "HSE06": 6.07}, "lattice_constants_A": {"r²SCAN+rVV10": [5.109, 5.123, 5.079], "r²SCAN": [5.125, 5.137, 5.093], "PBEsol": [5.105, 5.119, 5.076], "LDA": [5.058, 5.073, 5.031], "HSE06": [5.121, 5.135, 5.092]}, "share_of_Hf_and_Zr_with_eight_bonds_of_those_that_vacancies_allow": {"r²SCAN+rVV10": 0.56, "r²SCAN": 0.41, "PBEsol": 0.62, "LDA": 0.77, "HSE06": 0.51}, "what_explains_them_in_r²SCAN+rVV10": {"volume_per_cation_site_A3": 33.24, "density_g_per_cm3": 9.576, "by_element": {"Y": {"coordination": 7.2, "bond_A": 2.298, "bader_charge_e": 2.25, "mean_born_charge_e": 3.94, "shift_against_O_pm_per_MV_per_cm": 0.71}, "Hf": {"coordination": 6.7, "bond_A": 2.137, "bader_charge_e": 2.73, "mean_born_charge_e": 5.18, "shift_against_O_pm_per_MV_per_cm": 1.29}, "Ge": {"coordination": 4.0, "bond_A": 1.775, "bader_charge_e": 2.51, "mean_born_charge_e": 3.86, "shift_against_O_pm_per_MV_per_cm": 0.58}, "O": {"coordination": 3.2, "bond_A": 2.113, "bader_charge_e": -1.37, "mean_born_charge_e": -2.55}}, "largest_shear_stress_that_the_held_shape_leaves_GPa": 1.6, "anions'_mean_tetragonal_shift_along_a_b_c_A": [0.13, 0.18, 0.01], "vacancies'_and_guest_anions'_sites": [{"what": "anion vacancy", "bonded_sites": ["Hf", "Hf", "Hf", "Hf"], "nearest_dopant_A": 4.2, "nearest_vacancy_A": 5.7}, {"what": "anion vacancy", "bonded_sites": ["Hf", "Hf", "Hf", "Y"], "nearest_dopant_A": 2.1, "nearest_vacancy_A": 5.7}], "effective_polar_frequency_per_cm": 238, "ions'_part_of_the_permittivity_33": {"linear": 28.1, "between fields of ±1 MV/cm": 28.7}}}, "monoclinic (P2₁/c)": {"mean_static_permittivity": {"r²SCAN+rVV10": 16.8, "r²SCAN": 17.3, "PBEsol": 17.7, "LDA": 16.9, "HSE06": 16.8}, "static_permittivity's_principal_values": {"r²SCAN+rVV10": [14.4, 17.4, 18.6], "r²SCAN": [14.8, 17.8, 19.3], "PBEsol": [15.1, 18.3, 19.7], "LDA": [14.4, 17.5, 18.8], "HSE06": [14.5, 17.1, 18.6]}, "mean_optical_permittivity": {"r²SCAN+rVV10": 4.43, "r²SCAN": 4.39, "PBEsol": 4.79, "LDA": 4.82, "HSE06": 4.12}, "Hill_bulk_and_shear_moduli_GPa": {"r²SCAN+rVV10": [162, 87]}, "gap_eV": {"r²SCAN+rVV10": 4.21, "r²SCAN": 4.2, "PBEsol": 3.54, "LDA": 3.6, "HSE06": 5.32}, "lattice_constants_A": {"r²SCAN+rVV10": [5.267, 5.144, 5.18], "r²SCAN": [5.313, 5.168, 5.174], "PBEsol": [5.281, 5.151, 5.175], "LDA": [5.216, 5.1, 5.139], "HSE06": [5.321, 5.178, 5.166]}, "what_explains_them_in_r²SCAN+rVV10": {"angles_deg": [90.0, 90.0, 99.1], "volume_per_cation_site_A3": 34.64, "density_g_per_cm3": 9.187, "by_element": {"Y": {"coordination": 6.3, "bond_A": 2.249, "bader_charge_e": 2.24, "mean_born_charge_e": 3.94, "shift_against_O_pm_per_MV_per_cm": 0.58}, "Hf": {"coordination": 6.5, "bond_A": 2.12, "bader_charge_e": 2.71, "mean_born_charge_e": 5.05, "shift_against_O_pm_per_MV_per_cm": 0.52}, "Ge": {"coordination": 5.3, "bond_A": 1.893, "bader_charge_e": 2.5, "mean_born_charge_e": 4.16, "shift_against_O_pm_per_MV_per_cm": 0.44}, "O": {"coordination": 3.2, "bond_A": 2.107, "bader_charge_e": -1.36, "mean_born_charge_e": -2.51}}, "largest_shear_stress_that_the_held_shape_leaves_GPa": 2.1, "vacancies'_and_guest_anions'_sites": [{"what": "anion vacancy", "bonded_sites": ["Ge", "Hf", "Y"], "nearest_dopant_A": 2.1, "nearest_vacancy_A": 2.6}, {"what": "anion vacancy", "bonded_sites": ["Ge", "Hf", "Y"], "nearest_dopant_A": 2.1, "nearest_vacancy_A": 2.6}], "effective_polar_frequency_per_cm": 338, "ions'_part_of_the_permittivity_33": {"linear": 13.1, "between fields of ±1 MV/cm": 13.2}}}}, "changes": {"from": "HfO2, stress-free", "the polar phase's mean static permittivity": {"r²SCAN+rVV10": 1.5, "r²SCAN": 1.4, "PBEsol": 1.8, "LDA": 3.1, "HSE06": 1.6, "methods_agree_on_the_sign": "yes"}, "the polar phase's e33, in C/m²": {"r²SCAN+rVV10": 0.38, "r²SCAN": 0.37, "PBEsol": 0.2, "LDA": -0.15, "HSE06": 0.4, "methods_agree_on_the_sign": "no"}, "the polar phase's d33 with its plane clamped, in pm/V": {"r²SCAN+rVV10": 0.45, "r²SCAN": 0.5, "PBEsol": -0.34, "LDA": -2.43, "HSE06": 0.54, "methods_agree_on_the_sign": "no"}, "the tetragonal phase's mean static permittivity": {"r²SCAN+rVV10": -49.2, "r²SCAN": -90.4, "PBEsol": -52.4, "LDA": -24.6, "HSE06": -51.4, "methods_agree_on_the_sign": "yes"}, "the monoclinic phase's mean static permittivity": {"r²SCAN+rVV10": -0.5, "r²SCAN": -0.3, "PBEsol": -0.5, "LDA": -0.6, "HSE06": -0.2, "methods_agree_on_the_sign": "too close to tell"}}, "r²SCAN+rVV10_structure_of_the_polar_phase": {"cell_A": [[10.46, 0.0, 0.0], [0.0, 10.127, 0.0], [0.0, 0.0, 10.186]], "fractional_positions": {"Y": "0.9881 0.9966 0.9980; 0.4935 0.5031 0.5001; 0.5114 0.2566 0.2490; 0.2619 0.4964 0.7530", "Hf": "0.9846 0.9949 0.4993; 0.9991 0.7570 0.7504; 0.0104 0.7604 0.2590; 0.9969 0.4914 0.0063; 0.0029 0.4828 0.4904; 0.0210 0.2549 0.7448; 0.0204 0.2528 0.2483; 0.7655 0.9981 0.7432; 0.7660 0.9964 0.2442; 0.7420 0.7577 0.0043; 0.7232 0.7830 0.4937; 0.7667 0.4890 0.2539; 0.7321 0.2605 0.0034; 0.7350 0.2597 0.4953; 0.4787 0.9887 0.9952; 0.4822 0.9989 0.5036; 0.5149 0.7585 0.2436; 0.4850 0.4951 0.0028; 0.5141 0.2604 0.7520; 0.2621 0.9866 0.7544; 0.2681 0.9884 0.2550; 0.2207 0.7577 0.0037; 0.2301 0.7572 0.5016; 0.2664 0.4944 0.2492; 0.2384 0.2600 0.0022; 0.2448 0.2562 0.5000", "Ge": "0.7684 0.4527 0.7581; 0.5053 0.7538 0.7419", "O": "0.8545 0.8575 0.8700; 0.8761 0.8539 0.6177; 0.8623 0.8646 0.3739; 0.8765 0.8468 0.1281; 0.8300 0.6124 0.7900; 0.9159 0.6012 0.3480; 0.8246 0.5917 0.0714; 0.8681 0.3567 0.8710; 0.8868 0.3843 0.6272; 0.8758 0.3542 0.3764; 0.8872 0.3600 0.1270; 0.9316 0.0918 0.8049; 0.8244 0.0999 0.5719; 0.9375 0.0880 0.3195; 0.8173 0.1017 0.0796; 0.6043 0.8481 0.8546; 0.6380 0.9235 0.6078; 0.6124 0.8929 0.3674; 0.6347 0.8996 0.1116; 0.5977 0.6729 0.6138; 0.6720 0.6529 0.3423; 0.5778 0.6585 0.0736; 0.6268 0.4094 0.8721; 0.6523 0.3943 0.6372; 0.6334 0.3956 0.3760; 0.6360 0.3996 0.1211; 0.6833 0.1595 0.8211; 0.5641 0.1722 0.5665; 0.6879 0.1517 0.3299; 0.5687 0.1590 0.0527; 0.3484 0.8630 0.8882; 0.3967 0.8524 0.6434; 0.3631 0.8499 0.3859; 0.3842 0.8563 0.1305; 0.4432 0.6141 0.8252; 0.3202 0.6065 0.5762; 0.4259 0.5982 0.3054; 0.3174 0.5952 0.0622; 0.3797 0.3565 0.8792; 0.3857 0.3484 0.6271; 0.3608 0.3652 0.3761; 0.3767 0.3658 0.1215; 0.4351 0.0864 0.8169; 0.3144 0.0806 0.5744; 0.4291 0.0793 0.3294; 0.3235 0.0914 0.0766; 0.1123 0.8793 0.8678; 0.1283 0.8852 0.6282; 0.1136 0.8934 0.3779; 0.1356 0.8857 0.1326; 0.1145 0.6310 0.8612; 0.0533 0.6471 0.5900; 0.1679 0.6484 0.3433; 0.0673 0.6494 0.1031; 0.1109 0.3777 0.8792; 0.1367 0.3849 0.6176; 0.1211 0.3884 0.3688; 0.1346 0.4002 0.1230; 0.1827 0.1522 0.8265; 0.0715 0.1575 0.5690; 0.1866 0.1563 0.3235; 0.0787 0.1677 0.0789"}}, "notes_on_the_results": {"doubts": ["The methods disagree widely on the polar phase's e33, in C/m²: from -1.62 to -0.9.", "In every method the tetragonal cell has distorted with the cell's own period, and only 41 to 77% of the Hf and Zr that could have eight bonds keep them. That can halve its permittivity."]}, "run_times": ["one phase's search with PET-MAD, and its r²SCAN+rVV10 relaxations in our DFT code, 6 runs (94 atoms): 753 to 4,671 s each on 8 vCPUs (AMD EPYC, Intel Xeon).", "r²SCAN+rVV10 relaxations and responses to fields and strains, for 3 phases, in our DFT code (94 atoms): 3,462 s on 16 vCPUs (AMD EPYC).", "the phases relaxed again in r²SCAN, in our DFT code, with steps from PET-MAD (94 atoms): 245 s on 8 vCPUs (Intel Xeon).", "r²SCAN relaxations and responses to fields and strains, for 3 phases, in our DFT code (94 atoms): 2,131 s on 16 vCPUs (AMD EPYC).", "the phases relaxed again in PBEsol, in our DFT code, with steps from PET-MAD (94 atoms): 119 s on 8 vCPUs (Intel Xeon).", "PBEsol relaxations and responses to fields and strains, for 3 phases, in our DFT code (94 atoms): 1,476 s on 16 vCPUs (AMD EPYC).", "the phases relaxed again in LDA, in our DFT code, with steps from PET-MAD (94 atoms): 153 s on 8 vCPUs (AMD EPYC).", "LDA relaxations and responses to fields and strains, for 3 phases, in our DFT code (94 atoms): 2,501 s on 16 vCPUs (Intel Xeon).", "HSE06 relaxations and responses to fields and strains, for 3 phases, in our DFT code (94 atoms): 527 s on one H100."]}